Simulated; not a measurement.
{"property": "core-level binding energies and their shifts (XPS)", "surface": "bare amorphous InGaZnO₄", "species": "ZnCl2 (zinc dichloride), adsorbed whole. Its Zn is bonded to 2 O of the surface; 1 of its Cl is bonded to 1 Zn of the surface; 1 of its Cl is bonded to 1 In of the surface.", "structure_from": "r²SCAN+rVV10 in our DFT code relaxed it, after a search with a learned potential. It's the lowest structure found in which the adsorbate stays whole, and its reactions, which may lead lower, weren't searched for. In that functional it lies at -2.99 eV from the clean slab and the free adsorbate.", "series": ["Core levels after adsorption of compounds of Zn on bare amorphous InGaZnO₄, changing the ligands"], "slab": "The slab was cut from a glass that the learned potential PET-MAD-S 1.6 quenched from the melt, and that r²SCAN+rVV10 relaxed to zero stress. Its lower part is held, and carries three split water molecules. That potential placed the water, and annealed the slab, and r²SCAN+rVV10 then chose among several forms. Here its cell has 51 O, 13 Zn, 12 In, 12 Ga, 6 H and 2 Cl in all, on 1.16 nm², which makes 0.86 of the added species per nm². This is one patch of 1.2 nm² of one glass, whose sites differ from each other and from other patches'.", "definition": "A binding energy is the energy that takes one electron out of that atom's core shell, with the other electrons relaxed and the nuclei held, as in the main line of an X-ray photoelectron spectrum (XPS). It counts from the clean face's vacuum level, with the substrate's own lines held where they are on the clean face, as spectra are aligned in practice. A measured spectrum counts from the sample's Fermi level, and so lies several eV lower, so it's the distances between the lines here, the substrate's included, that compare with one. A shift is this line less the other, so that a positive one is a higher binding energy. Its initial-state part is the change in the depth of the shell's Kohn–Sham level without a hole, and its final-state part is the rest, which is negative where the hole is better screened. Satellites, multiplets and vibrations are left out.", "method": "Plane-wave PAW DFT in VASP 6.6.1, in r²SCAN, HSE06 and PBEsol, all on that one structure, with a cutoff of 450 eV, real-space projectors, Gaussian smearing of 0.05 eV, the Γ point, and the Coulomb kernel cut off across the vacuum. The PAW files are O, Zn, In_d, Ga_d, H and Cl_GW. Each energy is the difference of two self-consistent total energies, with and without the hole (ΔSCF). The hole is spherical and has no spin, and the rest of the core is frozen. The runs have no spin. The electron leaves the slab. Our own classical correction turns the thin slab, with a hole in every cell, into a thick solid with one hole. It treats the hole as a charge in a layered dielectric (after Komsa and Pasquarello, Phys. Rev. Lett. 110, 095505, 2013), whose permittivity is the slab's own answer to a field in r²SCAN. With a hole the bands' fillings are held, with few or no empty bands, so VASP's warnings of too few bands and of their order are expected. The energy is minimised until a step gains under 3 meV, or for at most 16 steps (twice, if those still gain over 30), in PBEsol from the ground state's orbitals, and then in each other functional from the last one's. That aims at the state which grows out of the ground state, though where the hole pulls an empty level down, electrons can drift into it. Charges are Bader's, from critic2, and count the hole's own. They're only a rough guide to a shift, since a hole makes its atom's basin swell, and the border between two atoms of one element moves easily. So a species' gain of Bader electrons overstates what the hole draws from the slab, most of all where its atom is bonded to the surface. A bond here is a distance within about 0.4 Å of the sum of two covalent radii.", "scale": "The calculation gives only differences, so each functional is made to match one measured line of each element, which no shift depends on: Zn 2p3/2 at 1021.8 eV from the Fermi level in zinc (as given by the X-Ray Data Booklet), with HSE06 made to match r²SCAN on ZnMe2 gas instead; Cl 2p3/2 at 207.39 eV in HCl gas (as given by Beach, 1985); In 3d5/2 at 443.9 eV from the Fermi level in indium (as given by the X-Ray Data Booklet), with HSE06 made to match r²SCAN on InMe3 gas instead; O 1s at 539.9 eV in H2O gas (as given by Ozaki et al., 2016); Ga 2p3/2 at 1116.4 eV from the Fermi level in gallium (as given by the X-Ray Data Booklet), with HSE06 made to match r²SCAN on GaMe3 gas instead. ", "known_errors": "Our lab check was on OH, water and small molecules on oxides, half of them on TiO₂. r²SCAN missed 14 measured shifts between two lines of one element in one sample by 0.30 eV on average, or 11% of their mean size (HSE06 by 0.31 eV and PBEsol by 0.29 eV), and by 1.1 at most, and had the right sign in 14 of the 14 of 0.2 eV or more. It missed 4 distances between lines of unlike elements by 0.34 eV on average, or 0.16% (HSE06 by 0.26 eV and PBEsol by 0.53 eV), and by 0.5 at most. That met our own marks. It had no case like this one, with such a species on this sort of substrate, so these values' errors may be larger. The scale of Zn, In and Ga is set in a metallic crystal, and carries over to other materials less well. On such scales r²SCAN's binding energies of gases were off from measurements by -0.1 to +0.1 eV for Sn, -1.2 to -0.3 eV for Ti, -1.1 to -0.3 eV for Cr, +0.3 to +0.4 eV for Fe and +0.2 to +0.9 eV for Co (at most 0.3%), and no other element was tested. A distance between such a line and another element's has that error too, and shifts between like compounds should be surer. On the molecules by which we chose the PAW files, r²SCAN's shifts differed on average from those of all-electron PySCF, whose whole core relaxes, by 0.14 eV for Zn (6%; 3 molecules; 0.29 eV in the final-state part alone), 0.09 eV for Cl (3%; 7 molecules; 0.03 eV in the final-state part alone), 0.04 eV for In (2%; 3 molecules; 0.08 eV in the final-state part alone), 0.03 eV for O (2%; 8 molecules; 0.05 eV in the final-state part alone) and 0.04 eV for Ga (2%; 4 molecules; 0.29 eV in the final-state part alone). In tests on a few insulators and semiconductors, a line moved by 0.03 eV on average and 0.16 at most with the holes twice as far apart, at the same coverage (21 holes, in PBEsol); by 0.03 eV on average and 0.10 at most with a thicker slab (9 holes, in PBEsol); by 0.01 eV on average and 0.08 at most with a finer k-mesh (15 holes, in PBEsol); by 0.03 eV on average and 0.13 at most with a cutoff of 600 eV and exact projectors (9 holes, in r²SCAN). Between our thin slabs of one compound, the distance of the substrate's own lines from each other varies by up to about 0.4 eV (0.7 in SrTiO₃). No shift of a surface species from a free molecule was checked against measurements, and such a one also has the error of the face's vacuum level. The lines are for this coverage, and include the field of the species in the other cells. In three PBEsol tests outside metals, a quarter of the coverage moved a line by 0.14 to 0.37 eV, or 14 to 27% of the species' change to the vacuum level. A line also depends on its structure: bonds 0.02 Å shorter moved one molecule's Hf 4f by 0.22 eV.", "substrate": {"about": "Its own lines are of a hole on one atom near the clean slab's middle, which is only 5 Å under its outermost atoms, moved by their initial-state shifts to the mean of that element's atoms there.", "binding_energy_eV": {"In 3d5/2": {"r²SCAN": 450.38, "HSE06": 450.5, "PBEsol": 450.19}, "Ga 2p3/2": {"r²SCAN": 1123.01, "HSE06": 1123.15, "PBEsol": 1122.76}, "Zn 2p3/2": {"r²SCAN": 1027.16, "HSE06": 1027.3, "PBEsol": 1027.0}, "O 1s": {"r²SCAN": 536.04, "HSE06": 536.05, "PBEsol": 536.09}}, "standard_deviation_of_those_atoms'_levels_in_r²SCAN_eV": {"In": 0.25, "Ga": 0.2, "Zn": 0.23, "O": 0.27}, "electronic_permittivity_in_the_slab's_middle_in_r²SCAN": 4.2, "change_of_the_vacuum_level_from_the_clean_face's_in_r²SCAN_eV": -0.04}, "lines": [{"line": "Zn 2p3/2", "atom": "Zn1", "which_is": "Zn in ZnCl2, bonded to 2 Cl, and to 2 O of the surface", "atoms_like_it_with_itself": 1, "bond_lengths_ang": {"Cl": [2.24, 2.38], "surface O": [1.91, 2.07]}, "height_over_the_clean_face's_outermost_heavy_atom_ang": 0.0, "binding_energy_eV": {"r²SCAN": 1028.38, "HSE06": 1028.52, "PBEsol": 1028.18}, "shifts": [{"from": "the substrate's own line", "eV": {"r²SCAN": 1.22, "HSE06": 1.22, "PBEsol": 1.18}, "initial-state_part_in_r²SCAN_eV": 1.04, "final-state_part_in_r²SCAN_eV": 0.18}, {"from": "free ZnCl2's Zn bonded to 2 Cl", "eV": {"r²SCAN": -2.36, "HSE06": -2.3, "PBEsol": -2.47}, "initial-state_part_in_r²SCAN_eV": -1.08, "final-state_part_in_r²SCAN_eV": -1.28}], "in_r²SCAN": {"bader_charge_without_and_with_the_hole_e": [1.23, 1.8], "species'_gain_of_bader_electrons_with_the_hole": 0.28, "correction_for_the_hole's_images_already_included_eV": 2.75}}, {"line": "Cl 2p3/2", "atom": "Cl2", "which_is": "Cl in ZnCl2, bonded to Zn, and to In of the surface", "atoms_like_it_with_itself": 1, "bond_lengths_ang": {"Zn": [2.38], "surface In": [2.61]}, "height_over_the_clean_face's_outermost_heavy_atom_ang": 0.4, "binding_energy_eV": {"r²SCAN": 204.57, "HSE06": 204.62, "PBEsol": 204.53}, "shifts": [{"from": "free ZnCl2's Cl bonded to Zn", "eV": {"r²SCAN": -1.5, "HSE06": -1.42, "PBEsol": -1.62}, "initial-state_part_in_r²SCAN_eV": 0.19, "final-state_part_in_r²SCAN_eV": -1.69}], "in_r²SCAN": {"bader_charge_without_and_with_the_hole_e": [-0.63, 0.05], "species'_gain_of_bader_electrons_with_the_hole": 0.26, "correction_for_the_hole's_images_already_included_eV": 2.8}}, {"line": "Cl 2p3/2", "atom": "Cl3", "which_is": "Cl in ZnCl2, bonded to Zn, and to Zn of the surface", "atoms_like_it_with_itself": 1, "bond_lengths_ang": {"Zn": [2.24], "surface Zn": [2.33]}, "height_over_the_clean_face's_outermost_heavy_atom_ang": 0.7, "binding_energy_eV": {"r²SCAN": 205.11, "HSE06": 205.15, "PBEsol": 205.07}, "shifts": [{"from": "free ZnCl2's Cl bonded to Zn", "eV": {"r²SCAN": -0.96, "HSE06": -0.89, "PBEsol": -1.08}, "initial-state_part_in_r²SCAN_eV": 0.56, "final-state_part_in_r²SCAN_eV": -1.52}], "in_r²SCAN": {"bader_charge_without_and_with_the_hole_e": [-0.57, 0.09], "species'_gain_of_bader_electrons_with_the_hole": 0.28, "correction_for_the_hole's_images_already_included_eV": 2.84}}, {"line": "Zn 2p3/2", "atom": "Zn4", "which_is": "surface Zn bonded to 3 O, and to Cl of the species", "atoms_like_it_with_itself": 1, "bond_lengths_ang": {"O": [1.92, 1.99, 2.01], "species Cl": [2.33]}, "height_over_the_clean_face's_outermost_heavy_atom_ang": -1.6, "binding_energy_eV": {"r²SCAN": 1027.81, "HSE06": 1027.96, "PBEsol": 1027.63}, "shifts": [{"from": "the substrate's own line", "eV": {"r²SCAN": 0.65, "HSE06": 0.66, "PBEsol": 0.63}, "initial-state_part_in_r²SCAN_eV": 0.57, "final-state_part_in_r²SCAN_eV": 0.08}], "in_r²SCAN": {"bader_charge_without_and_with_the_hole_e": [1.25, 1.83], "correction_for_the_hole's_images_already_included_eV": 2.59}}, {"line": "In 3d5/2", "atom": "In5", "which_is": "surface In bonded to 4 O, and to Cl of the species", "atoms_like_it_with_itself": 1, "bond_lengths_ang": {"O": [1.97, 2.09, 2.11, 2.37], "species Cl": [2.61]}, "height_over_the_clean_face's_outermost_heavy_atom_ang": -1.1, "binding_energy_eV": {"r²SCAN": 450.53, "HSE06": 450.62, "PBEsol": 450.37}, "shifts": [{"from": "the substrate's own line", "eV": {"r²SCAN": 0.15, "HSE06": 0.11, "PBEsol": 0.18}, "initial-state_part_in_r²SCAN_eV": 0.05, "final-state_part_in_r²SCAN_eV": 0.1}], "in_r²SCAN": {"bader_charge_without_and_with_the_hole_e": [1.83, 2.25], "correction_for_the_hole's_images_already_included_eV": 2.61}}, {"line": "O 1s", "atom": "O6", "which_is": "surface O bonded to Ga, Zn and In, and to Zn of the species", "atoms_like_it_with_itself": 1, "bond_lengths_ang": {"Ga": [1.89], "Zn": [2.01], "In": [2.25], "species Zn": [2.07]}, "height_over_the_clean_face's_outermost_heavy_atom_ang": -1.9, "binding_energy_eV": {"r²SCAN": 536.58, "HSE06": 536.59, "PBEsol": 536.64}, "shifts": [{"from": "the substrate's own line", "eV": {"r²SCAN": 0.54, "HSE06": 0.54, "PBEsol": 0.55}, "initial-state_part_in_r²SCAN_eV": 0.55, "final-state_part_in_r²SCAN_eV": -0.01}], "in_r²SCAN": {"bader_charge_without_and_with_the_hole_e": [-1.29, -0.81], "correction_for_the_hole's_images_already_included_eV": 2.55}}, {"line": "O 1s", "atom": "O7", "which_is": "surface O bonded to Ga and In, and to Zn of the species", "atoms_like_it_with_itself": 1, "bond_lengths_ang": {"Ga": [1.82], "In": [2.11], "species Zn": [1.91]}, "height_over_the_clean_face's_outermost_heavy_atom_ang": -0.1, "binding_energy_eV": {"r²SCAN": 536.5, "HSE06": 536.52, "PBEsol": 536.6}, "shifts": [{"from": "the substrate's own line", "eV": {"r²SCAN": 0.47, "HSE06": 0.47, "PBEsol": 0.51}, "initial-state_part_in_r²SCAN_eV": 0.27, "final-state_part_in_r²SCAN_eV": 0.2}], "in_r²SCAN": {"bader_charge_without_and_with_the_hole_e": [-1.23, -0.76], "correction_for_the_hole's_images_already_included_eV": 2.69}}], "agreement_of_the_functionals": {"shifts_whose_sign_they_agree_on": 8, "shifts_whose_sign_they_disagree_on": 0, "their_mean_span": "0.09 eV, or 10% of the shifts' mean size"}, "clean_face's_top_atoms'_binding_energies_in_r²SCAN_eV": ["Zn bonded to 3 O, 3.0 Å deep: 1027.48", "Zn bonded to 3 O, 1.9 Å deep: 1028.13", "O bonded to Ga and In, 0.0 Å deep: 535.19", "In bonded to 4 O, 1.1 Å deep: 450.23", "O bonded to 2 Ga and Zn, 3.1 Å deep: 536.43", "O bonded to Zn and 2 Ga, 0.9 Å deep: 537.14", "O bonded to Ga, Zn and In, 2.0 Å deep: 536.06", "O bonded to Ga, Zn and In, 2.1 Å deep: 536.50", "O bonded to 3 Ga, 2.8 Å deep: 535.98", "O bonded to 3 Ga, 1.5 Å deep: 537.15", "O bonded to 2 Ga, 0.4 Å deep: 535.70"], "structure": {"about": "In Å, with z along the outward normal. The atoms with lines are numbered, and the rest of the species and the slab's nearest atoms follow.", "cell_ang": [[10.829, 0.0, 0.0], [0.318, 10.751, 0.0], [0.0, 0.0, 23.0]], "atoms": ["Zn1 0.00 0.00 0.00", "Cl2 2.08 -1.08 0.43", "Cl3 -1.37 -1.63 0.71", "Zn4 -1.38 -1.93 -1.60", "In5 2.57 0.96 -1.10", "O6 -0.89 0.00 -1.87", "O7 0.85 1.71 -0.12", "Ga 0.43 3.04 -1.29", "Ga -2.07 1.41 -2.31", "O -3.20 -2.12 -2.16", "O 4.43 1.56 -0.92", "O -0.01 -3.10 -2.43", "O 1.93 -0.42 -2.53", "In 0.30 0.05 -3.77", "O 1.76 2.69 -2.51", "O -1.32 1.42 -4.02", "Zn 2.08 -2.27 -2.24", "Ga -3.63 -3.86 -1.80", "O -1.47 2.96 -1.51", "Ga 5.22 1.38 -2.50", "O -3.79 0.90 -2.38", "Ga -0.48 -3.47 -4.21", "O 0.15 4.82 -0.87", "O -2.29 -4.92 -2.77", "O -0.40 -1.68 -4.80", "O 4.81 -0.24 -3.41", "In 6.83 -0.82 -3.65", "Zn 1.30 6.12 -1.49"]}, "run_times": ["the ground state of a slab in VASP, in PBEsol and then r²SCAN and then HSE06, with its answer to a field (96 atoms): 1,776 s on 16 vCPUs (AMD EPYC).", "a core hole of a slab in VASP, in PBEsol and then r²SCAN and then HSE06, 7 runs (96 atoms): 630 to 1,401 s each on 16 vCPUs (AMD EPYC, Intel Xeon)."]}